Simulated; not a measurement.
{"formula": "Tb2AuAl6Si4", "space_group": "R-3m", "property": "relaxed structure and formation energy", "method": {"name": "r²SCAN", "program": "our DFT code", "known_error": "On compounds of trivalent lanthanides with 4f in the core in our tests, it missed measured volumes by 1.5% and five formation enthalpies by 0.1 eV per atom on average. Its competing phases and elements may have used one too. Put on one zero, their energies agreed within 0.13 meV per atom in nine of ten, but about one magnetic run in fifty ended in another state."}, "notes": ["A learned potential took the relaxation's first steps, and DFT finished it. No distortion of lower symmetry was looked for, except any that an order of spins or orbitals brings, so the crystal may be unstable against one.", "The values with spin–orbit coupling rest on a further run, with no atom moved. All the others leave it out. The coupling's change in the states at the Fermi level is from a coarse mesh of k-points, which in our tests left it up to 0.06 per eV per atom off.", "The hull is built from a list of measured and predicted phases of these elements, in the same method. Most of those were relaxed by a learned potential and then loosely by DFT, which in a few left the potential's cell as it was.", "The states at the Fermi level are averaged over about 0.1 eV.", "A label such as Al1 counts that element's sites, in the structure's order.", "Our list of phases has no other structure of this formula, so none was compared.", "Tb is calculated as trivalent, with its 4f electrons held in the core, so their moment and levels are left out. Its PAW file is pslibrary's, regenerated with an added f projector that was set by agreement with VASP.", "Holding 4f in the core leaves false steps in formation energy from one lanthanide to the next. The energy above the hull mostly cancels these steps. A frozen 4f shell overstates the lanthanides' contraction. In our r²SCAN tests against measured cells, insulators' volumes were typically 2% too large with Pr or Nd and 1 to 2% too small with Dy to Tm, against 0.5% too large with Y, La or Lu.", "Its values with spin–orbit coupling are our DFT code's without it, plus the changes that VASP finds in r²SCAN, since our DFT code can't add it with our PAW files that hold 4f electrons in the core."], "values": {"formation_energy_eV_per_atom": -0.448, "energy_above_hull_meV_per_atom": 0, "band_gap_eV": 0.0, "states_at_fermi_level_per_eV_per_atom": 0.22, "unenhanced_sommerfeld_coefficient_mJ_per_K2_per_mol_of_atoms": 0.52, "density_g_per_cm3": 5.13, "volume_Å3_per_atom": 19.64, "magnetic_order_without_4f_moments": "none", "formation_energy_with_spin_orbit_eV_per_atom": -0.447, "band_gap_with_spin_orbit_eV": 0.0, "states_at_fermi_level_with_spin_orbit_per_eV_per_atom": 0.22, "dimensions_of_bonding": 3, "is_polar": false, "nearest_neighbours_Å": {"Al–Si": 2.5, "Au–Al": 2.55, "Tb–Si": 2.97}, "neighbours": {"Tb": "6 Si (3 at 2.97 and 3 at 2.98 Å) and 6 Al (3 at 3.40 and 3 at 3.48 Å)", "Au": "8 Al (6 at 2.55 and 2 at 2.60 Å) [cube]", "Al1": "3 Si at 2.54 Å, 1 Au at 2.60 Å, 3 Al at 3.00 Å and 3 Tb at 3.48 Å", "Al2": "4 Si (3 at 2.50 and 1 at 2.52 Å), 3 Al at 3.06 Å and 3 Tb at 3.40 Å", "Al3": "3 Au at 2.55 Å, 1 Si at 2.56 Å and 6 Al (3 at 2.92 and 3 at 3.00 Å)", "Si1": "4 Al (3 at 2.50 and 1 at 2.52 Å) and 3 Tb at 2.98 Å", "Si2": "4 Al (3 at 2.54 and 1 at 2.56 Å) and 3 Tb at 2.97 Å"}, "shortest_distances_of_other_pairs_Å": {"Si–Si": 3.98}, "lowest_mixture_of_other_formulas": [{"formula": "TbAuAl4Si2", "space_group": "R-3m", "share_of_atoms": 0.615, "formation_energy_eV_per_atom": -0.46, "structure_is_by_analogy": true}, {"formula": "TbAl2Si2", "space_group": "P-3m1", "share_of_atoms": 0.385, "formation_energy_eV_per_atom": -0.426, "structure_is_from": "the Materials Project"}], "energy_above_that_mixture_meV_per_atom": -1}, "measured": ["Measured at an unlisted temperature: a = 4.184 Å and c = 50.454 Å (Latturner et al., Inorganic Chemistry, 2003; COD 4312598). The relaxed volume is 0.2% larger. In the measured cell, the relaxed fractional coordinates put every atom within 0.02 Å of its measured place.", "Measured: volume 19.61 Å³/atom (293 K, diffraction)."], "structure": {"cell": {"a": 4.183, "c": 50.563}, "sites": [["Tb", "6c", 0, 0, 0.4343], ["Au", "3a", 0, 0, 0], ["Al", "6c", 0, 0, 0.0514], ["Al", "6c", 0, 0, 0.1852], ["Al", "6c", 0, 0, 0.3171], ["Si", "6c", 0, 0, 0.1354], ["Si", "6c", 0, 0, 0.2664]], "relaxed_in": "r²SCAN", "before_relaxation": {"source": "a measured one from the Crystallography Open Database", "space_group": "R-3m", "cell": {"a": 4.184, "c": 50.454}, "sites": [["Tb", "6c", 0, 0, 0.4342], ["Au", "3a", 0, 0, 0], ["Al", "6c", 0, 0, 0.0515], ["Al", "6c", 0, 0, 0.1854], ["Al", "6c", 0, 0, 0.3172], ["Si", "6c", 0, 0, 0.1352], ["Si", "6c", 0, 0, 0.2661]]}}, "notes_on_the_results": {"notes": ["The formation energy is relative to hcp Tb (taken without spin, though weak 5d moments would lower it by about 20 meV per atom), fcc Au, fcc Al and diamond Si.", "No lower state came from starting with parallel or opposed spins."]}, "run_times": {"relaxation_and_ground_state": ["The learned potential PET-OMat, first guess at the structure, which DFT may not use (13 atoms): 10 s on 4 vCPUs (AMD EPYC).", "Our DFT code, r²SCAN single point, 8 runs (13 atoms): from 8 s (169 k-points, light settings) to 19 s (169 k-points, spin-polarised, light settings) on 4 vCPUs (AMD EPYC), summing to 95 s.", "Our DFT code, r²SCAN single point, 4 runs (26 atoms, spin-polarised, light settings): from 12 s to 22 s (both of those: 100 k-points) on 16 vCPUs (AMD EPYC), summing to 72 s.", "Our DFT code, r²SCAN relaxation, 2 runs (13 atoms): 10 s (196 k-points, 6 steps) and 10 s (361 k-points, 4 steps) on 16 vCPUs (AMD EPYC).", "Our DFT code, r²SCAN single point with band energies (13 atoms, 200 k-points, bands at 111 k-points): 12 s on 16 vCPUs (AMD EPYC)."]}}